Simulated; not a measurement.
{"formula": "AgCuCdSiSe4", "space_group": "I-4", "property": "refractive index and optical absorption", "method": {"name": "r²SCAN by independent particles, moved to HSE06's gap, without excitons, local fields, phonons or spin–orbit coupling", "program": "dft", "known_error": "In our tests on 54 crystals with direct gaps over 1.2 eV, it missed the refractive index measured below the gap by 3% on average, while Abbe numbers were about a quarter too high, and absorption near the edge was often only half the measured."}, "notes": ["The onsets share the error of HSE06's gap. In our tests on 80 compounds of Cu or Ag, HSE06 missed the measured gap by 0.35 eV on average, and was usually too narrow.", "The remaining notes are on the crystal's structure and ground state.", "r²SCAN puts Cu's and Ag's filled d levels too high, so such a compound's gap is typically 0.6 to 1.1 eV too narrow, and can close."], "caution": "Some of these results are doubtful; see the notes after them.", "structure": {"cell": {"a": 5.83, "c": 11.275}, "sites": [["Ag", "2a", 0, 0, 0], ["Cu", "2b", 0, 0, 0.5], ["Cd", "2c", 0, 0.5, 0.25], ["Si", "2d", 0, 0.5, 0.75], ["Se", "8g", 0.2056, 0.2622, 0.6266]], "relaxed_in": "r²SCAN", "starting_structure": "a calculated one from the Open Quantum Materials Database"}, "values": {"refractive_index_at_long_wavelengths": 2.69, "electronic_permittivity": 7.21, "refractive_index_at_589_nm": 2.91, "refractive_index_at_589_nm_by_polarisation": {"across c": 2.88, "along c": 2.99}, "birefringence_at_long_wavelengths": 0.026, "birefringence_at_589_nm": 0.112, "abbe_number": null, "onset_of_direct_absorption_at_1_per_μm_eV": 1.42, "onset_above_band_gap_eV": 0.04, "onset_of_direct_absorption_at_10_per_μm_eV": 2.64, "direct_absorption_at_589_nm_per_μm": 5.0, "efficiency_of_an_ideal_solar_cell_0.5_μm_thick_by_direct_absorption_percent": 31.0}, "ground_state": {"method": "r²SCAN", "program": "dft", "energy_above_hull_meV_per_atom": 12, "magnetic_order": "none"}, "notes_on_the_results": {"notes": ["Every transition is moved up by 0.71 eV, which makes the least direct gap 1.38 eV, as in HSE06. That is also its band gap.", "The transition across r²SCAN's least direct gap, at Γ, is allowed: its Kane energy 2|p|²/m is 3.0 eV, as a mean over polarisations (4.5 across c and 0.00 along c). That is summed over the 2 transitions within about 0.03 eV of the lowest.", "Some polarisation reaches 1 per μm at 1.39 eV, and at 1.61 eV all of them do, a spread of 0.21 eV. By axis, it is first reached at 1.39 eV across c and 1.61 eV along c.", "Up to 8 eV, the mean ε₂, smoothed, has a peak of 8.9 at 5.2 eV.", "Light of 589 nm lies above the direct gap, so the index there is the real part of a complex one, which we haven't tested and which can change fast with the wavelength. The mean index rises by 0.1426 from 656 to 486 nm, for an Abbe number of 13.4, which doesn't count, since the crystal absorbs at or near those wavelengths.", "Sunlight (AM1.5G) offers 33.8 mA/cm² above the band gap of 1.38 eV, of which a film 500 nm thick on a mirror, with no reflection at its front, absorbs 31.3. With only the radiative loss of a perfect absorber with that gap, a film's efficiency would be 31.0%. That is as uncertain as the absorption near the edge.", "The shift exceeds the gap that it corrects, so the strength of the absorption near the edge is uncertain."]}, "run_times": {"this_property": ["HSE06 single point with band energies (8 atoms, 75 k-points, bands at 1 k-point): 42 s on 16 vCPUs (AMD EPYC).", "r²SCAN single point with independent-particle optics, 2 runs (8 atoms, 200 k-points): 18 s (1 k-point for the optics, 13 empty bands) and 5.0 min (36 empty bands) on 4 vCPUs (AMD EPYC).", "Together these used 33 vCPU-minutes."]}}